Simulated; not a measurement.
{"formula": "TaNi2Zn", "space_group": "P4/mmm", "property": "relaxed structure and formation energy", "method": {"name": "r²SCAN", "program": "dft", "known_error": "On alloys and other crystals with few anions or none in our tests, it missed measured formation enthalpies by 0.05 eV per atom and volumes by 1.5% on average. Its competing phases and elements may have used any of our builds. Put on one zero, their energies agreed within 0.13 meV per atom in nine of ten, but about one magnetic run in fifty ended in another state."}, "notes": ["A learned potential took the relaxation's first steps, and DFT finished it. No distortion of lower symmetry was looked for, except any that an order of spins or orbitals brings, so the crystal may be unstable against one.", "The values with spin–orbit coupling rest on a further run, with no atom moved. All the others leave it out.", "The hull is built from a list of measured and predicted phases of these elements, in the same method. Most of those were relaxed by a learned potential and then loosely by DFT, which in a few left the potential's cell as it was.", "In our tests the cohesive energies of 22 transition metals missed by 0.4 eV per atom on average, and a compound carries its elements' errors in proportion.", "The states at the Fermi level are averaged over about 0.1 eV.", "The formation energy is relative to bcc Ta, ferromagnetic fcc Ni and hcp Zn."], "structure": {"cell": {"a": 2.753, "c": 6.757}, "sites": [["Ta", "1a", 0, 0, 0], ["Ni", "2h", 0.5, 0.5, 0.271], ["Zn", "1b", 0, 0, 0.5]], "relaxed_in": "r²SCAN", "before_relaxation": {"source": "a calculated one from the Alexandria database", "space_group": "P4/mmm", "cell": {"a": 2.772, "c": 6.906}, "sites": [["Ta", "1a", 0, 0, 0], ["Ni", "2h", 0.5, 0.5, 0.2682], ["Zn", "1b", 0, 0, 0.5]]}}, "values": {"formation_energy_eV_per_atom": -0.226, "energy_above_hull_meV_per_atom": 53, "cohesive_energy_eV_per_atom": 4.91, "band_gap_eV": 0.0, "states_at_fermi_level_per_eV_per_atom": 0.55, "unenhanced_sommerfeld_coefficient_mJ_per_K2_per_mol_of_atoms": 1.3, "density_g_per_cm3": 11.79, "volume_Å3_per_atom": 12.81, "magnetic_order": "none", "formation_energy_with_spin_orbit_eV_per_atom": -0.227, "band_gap_with_spin_orbit_eV": 0.0, "states_at_fermi_level_with_spin_orbit_per_eV_per_atom": 0.55, "dimensions_of_bonding": 3, "is_polar": false, "nearest_neighbours_Å": {"Ni–Zn": 2.49, "Ta–Ni": 2.67}, "neighbours": {"Ta": "8 Ni at 2.67 Å and 4 Ta at 2.75 Å [cuboctahedron]", "Ni": "4 Zn at 2.49 Å, 4 Ta at 2.67 Å and 4 Ni at 2.75 Å", "Zn": "8 Ni at 2.49 Å and 4 Zn at 2.75 Å [distorted cuboctahedron]"}, "shortest_distances_of_other_pairs_Å": {"Ta–Zn": 3.38}, "lowest_mixture_of_other_formulas": [{"formula": "TaNi3", "space_group": "I4/mmm", "share_of_atoms": 0.5, "formation_energy_eV_per_atom": -0.341, "structure_is_from": "the Materials Project"}, {"formula": "TaZn2", "space_group": "P6_3/mmc", "share_of_atoms": 0.3, "formation_energy_eV_per_atom": -0.16, "structure_is_from": "the Materials Project"}, {"formula": "TaNi5Zn2", "space_group": "I4/mmm", "share_of_atoms": 0.2, "formation_energy_eV_per_atom": -0.304, "structure_is_from": "Alexandria"}], "energy_above_that_mixture_meV_per_atom": 53}, "notes_on_the_results": {"notes": ["Another structure of this formula, one built by analogy with a form of TaCo₂Zn, in space group Fm-3m, lies 29 meV per atom below the crystal. That structure has a formation energy of −0.255 eV per atom and 12.8 Å³ per atom, and is listed with 4 atoms in its primitive cell. On its own mesh of k-points, that structure's gap is zero in r²SCAN.", "No lower state came from starting with parallel or opposed spins. The first, coarse run had moments, which died in the relaxation."]}, "run_times": {"relaxation_and_ground_state": ["The learned potential PET-OMat, first guess at the structure, which DFT may not use (4 atoms): 8 s on 4 vCPUs (Intel Xeon).", "r²SCAN single point, 11 runs: from 6 s (4 atoms, 192 k-points, spin-polarised) to 15 s (8 atoms, 300 k-points, spin-polarised, light settings) on 4 vCPUs, summing to 2.0 min.", "r²SCAN relaxation, 2 runs (4 atoms, 726 k-points, spin-polarised, 6 steps): 21 to 23 s each on 4 vCPUs (AMD EPYC).", "r²SCAN relaxation (4 atoms, 4,046 k-points, 6 steps): 15 s on 16 vCPUs (Intel Xeon).", "r²SCAN single point with band energies (4 atoms, 784 k-points, bands at 355 k-points): 11 s on 4 vCPUs (AMD EPYC).", "r²SCAN single point with density of states (4 atoms, 3,969 k-points): 22 s on 4 vCPUs (AMD EPYC).", "r²SCAN+SOC single point with density of states (4 atoms, 3,969 k-points): 21 s on 16 vCPUs (AMD EPYC).", "Together these used 23 vCPU-minutes."]}}